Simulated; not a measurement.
{"formula": "Ag2ZnSiTe4", "space_group": "I-4", "property": "electric field gradients and quadrupole couplings", "method": {"name": "r²SCAN+rVV10", "program": "dft", "known_error": "In our tests on 74 crystals, 83 quadrupole couplings of various elements lay typically 10% from the measured ones, and within 25% four times in five, though small ones can be far off."}, "notes": ["The gradients are for atoms at rest. Vzz is the tensor's principal value of largest size. A coupling is the size of eQVzz/h, for the isotope's tabulated quadrupole moment Q (Stone, IAEA, INDC(NDS)-0833, 2021). A site's number counts its element's sites in the structure's order.", "Spin–orbit coupling is left out, which can move the gradients at and beside Te. In our tests it moved some heavy elements' by next to nothing, and Bi's in Bi₂Se₃ by over half.", "The remaining notes are on the crystal's structure and ground state.", "r²SCAN+rVV10 puts Cu's and Ag's filled d levels too high, so such a compound's gap is typically 0.6 to 1.1 eV too narrow, and can close.", "With spin–orbit coupling a gap in r²SCAN+rVV10 is usually too narrow, so it needn't be nearer the real one than the gap without."], "structure": {"cell": {"a": 6.303, "c": 11.82}, "sites": [["Ag", "2a", 0, 0, 0], ["Ag", "2c", 0, 0.5, 0.25], ["Zn", "2b", 0, 0, 0.5], ["Si", "2d", 0, 0.5, 0.75], ["Te", "8g", 0.2242, 0.2593, 0.627]], "relaxed_in": "r²SCAN+rVV10", "starting_structure": "a calculated one, made by putting other elements into a structure from the Materials Project or the Crystallography Open Database and relaxing it with the learned potential PET-OMat"}, "values": {"sites": {"Ag1": {"Vzz_1e21_V_per_m2": 0.89, "asymmetry": 0.0}, "Ag2": {"Vzz_1e21_V_per_m2": 5.68, "asymmetry": 0.0}, "Zn": {"Vzz_1e21_V_per_m2": -0.3, "asymmetry": 0.0, "Vzz_axis": "along c", "isotope": "67Zn", "quadrupole_coupling_size_MHz": 0.879, "highest_NQR_line_MHz": 0.264}, "Si": {"Vzz_1e21_V_per_m2": 0.05, "asymmetry": 0.0}, "Te": {"Vzz_1e21_V_per_m2": 40.5, "asymmetry": 0.36}}}, "ground_state": {"method": "r²SCAN+rVV10", "program": "dft", "energy_above_hull_meV_per_atom": 1, "magnetic_order": "none"}, "run_times": {"this_property": ["r²SCAN+rVV10 single point with electric field gradients (8 atoms, 200 k-points): 43 s on 4 vCPUs (Intel Xeon)."]}}